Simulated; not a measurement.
{"formula": "BaNi2In", "space_group": "Pmma", "property": "Bader charges", "method": {"name": "r²SCAN, with Bader's analysis of the density", "program": "our DFT code", "known_error": "In our tests on over 100 crystals, our DFT code's and VASP's mean charges of an element differed by 0.01 e in the median, and by about 0.3 e at most, in perchlorates, where our DFT code's match a calculation with all the electrons."}, "notes": ["A Bader charge is not an oxidation state: in a salt it's usually smaller, and in an alloy it also counts how the atoms share the space.", "Our own script averages the atoms' charges, and gives any maximum of the density on a bond between two like atoms of a non-metal or metalloid to those atoms.", "Electrons between the atoms, as in an electride, count as an atom's unless the density has a maximum there."], "structure": {"cell": {"a": 5.501, "b": 4.074, "c": 7.867}, "sites": [["Ba", "2e", 0.25, 0, 0.3093], ["Ni", "2b", 0, 0.5, 0], ["Ni", "2e", 0.25, 0, 0.9366], ["In", "2f", 0.25, 0.5, 0.722]], "relaxed_in": "r²SCAN", "starting_structure": "a calculated one from the Open Quantum Materials Database"}, "values": {"mean_charges_e": {"Ba": 1.11, "Ni": -0.36, "In": -0.38}, "mean_basin_volumes_Å3": {"Ba": 27.3, "Ni": 15.4, "In": 30.0}}, "ground_state": {"method": "r²SCAN", "program": "our DFT code", "energy_above_hull_meV_per_atom": 137, "magnetic_order": "none"}, "run_times": {"this_property": ["Our DFT code, r²SCAN single point with Bader charges (8 atoms, 500 k-points): 49 s on 4 vCPUs (Intel Xeon)."]}}